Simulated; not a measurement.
{"formula": "Rb5PdPoO2", "space_group": "P4/mmm", "property": "magnetic ground state among collinear orders", "method": {"name": "r²SCAN+rVV10", "program": "dft", "known_error": "On insulators without a U in our tests, it told rightly whether a magnet has a net moment or is an antiferromagnet in 124 of 135, missed measured ordered moments by 0.4 μB on average, and gave an order to 9 of 22 that really have none."}, "notes": ["The moments are spins alone, and a site's is that within a sphere whose radius is about 0.4 of its atom's shortest bond.", "The values with spin–orbit coupling rest on a further run, with no atom moved and the spins started along c. All the others leave it out.", "Nearly all the compounds of Po from which the hull is built are copies of like elements' compounds, so a missing competing phase is likelier than usual.", "Without spin–orbit coupling, the gap in r²SCAN+rVV10 of a compound of Pb, Bi or Po can be far wider than the real one, as it is in PbTe and Bi₂Te₃."], "caution": "Some of these results are doubtful; see the notes after them.", "structure": {"cell": {"a": 5.642, "c": 9.46}, "sites": [["Rb", "1a", 0, 0, 0], ["Rb", "4i", 0, 0.5, 0.2735], ["Pd", "1b", 0, 0, 0.5], ["Po", "1c", 0.5, 0.5, 0], ["O", "2g", 0, 0, 0.2955]], "relaxed_in": "r²SCAN+rVV10", "starting_structure": "a guess, made by putting other elements into another crystal's structure, with its cell estimated from like compounds, by learned potentials and a fit to DFT's volumes"}, "values": {"magnetic_order": "antiferromagnetic", "kind_of_order_is_decided_in_this_method": true, "net_moment_μB_per_formula_unit": 0.0, "site_moments_μB": {"Pd": [0.44, -0.44], "O": [0.23, -0.23]}, "with_spin_orbit": {"sizes_of_spin_moments_μB": {"Pd": 0.44, "O": 0.23}}, "without_it_on_the_same_k_points": {"sizes_of_spin_moments_μB": {"Pd": 0.44, "O": 0.23}}, "list_of_orders_from_another_structure_or_filling": [{"order": "the ground state's order (spins opposed in half of the Pd–Pd pairs at 5.63 Å and all at 9.48 Å)", "energy_meV_per_magnetic_atom": -26}, {"order": "spins opposed in half of the Pd–Pd pairs at 5.63 Å and none at 9.48 Å", "energy_meV_per_magnetic_atom": -26}, {"order": "parallel spins", "energy_meV_per_magnetic_atom": 0}, {"order": "spins opposed in none of the Pd–Pd pairs at 5.63 Å and all at 9.48 Å", "energy_meV_per_magnetic_atom": 0.5}, {"order": "spins opposed in all of the Pd–Pd pairs at 5.63 Å and none at 9.48 Å", "energy_meV_per_magnetic_atom": 51}]}, "ground_state": {"method": "r²SCAN+rVV10", "program": "dft", "energy_above_hull_meV_per_atom": 15}, "notes_on_the_results": {"notes": ["By their coarse meshes of k-points, the list's energies can be several meV off.", "Spins are opposed in half of the Pd–Pd pairs at 5.64 Å and in all at 7.98 Å. The spins form alternating (101) layers, 4.8 Å apart.", "This is the lowest state found from eight collinear starts. The list's distances and energies, per Pd, are from rougher runs with fewer k-points, on the structure to which parallel spins first relaxed. With the two compared states relaxed and with the full k-points, this state lies 5.1 meV per Pd below parallel spins. The list leaves out further states, from +7.7 up.", "Parallel spins gain 26 meV per Pd by a distortion that changes the crystal's symmetry, to which an opposed order led, and the comparison allows for that.", "In its magnetic order, a distortion strains the crystal by up to 0.4% and shifts atoms by up to 0.04 Å, which is averaged out in the structure that is given.", "The list is from before parallel spins gained 26 meV per Pd, so its differences hold much of that gain, and aren't couplings of the spins."]}}